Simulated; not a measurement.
{"formula": "Rb2HgNpBr6", "space_group": "R3", "property": "electric field gradients and quadrupole couplings", "method": {"name": "r²SCAN+U (U = 1 eV on Np)", "program": "dft", "known_error": "These runs use the DFT code's usual PAW data, as the ground state did."}, "notes": ["The gradients are for atoms at rest. Vzz is the tensor's principal value of largest size. A coupling is the size of eQVzz/h, for the isotope's tabulated quadrupole moment Q (Stone, IAEA, INDC(NDS)-0833, 2021). A site's number counts its element's sites in the structure's order.", "Spin–orbit coupling is left out, which can move the gradients at and beside Hg and Np. In our tests it moved some heavy elements' by next to nothing, and Bi's in Bi₂Se₃ by over half.", "We haven't compared a gradient at Hg with measurement, so the known error doesn't cover it.", "The gradients are those of the magnetic state, whose order, uneven filling of the orbitals or slight distortion can give a site a gradient or an asymmetry that the structure's symmetry forbids. Where it makes a site's atoms differ, the largest is given. An NQR line leaves out the hyperfine field of that order, which would split it.", "The remaining notes are on the crystal's structure and ground state.", "The ground state's moments on neptunium are the spins alone, without the orbital moments that spin–orbit coupling brings. The real moments on neptunium, and their order, may be quite different, or they may vanish.", "r²SCAN+U can choose the wrong magnetic order, or give one to a crystal that really has none."], "caution": "The crystal's structure or ground state is in some doubt; see the notes after the results.", "structure": {"cell": {"a": 8.439, "c": 22.068}, "sites": [["Rb", "3a", 0, 0, 0], ["Rb", "3a", 0, 0, 0.4742], ["Hg", "3a", 0, 0, 0.1785], ["Np", "3a", 0, 0, 0.6741], ["Br", "9b", -0.0005, 0.7346, 0.5995], ["Br", "9b", 0.0122, 0.2768, 0.7458]], "relaxed_in": "r²SCAN+U (U = 1 eV on Np)", "starting_structure": "a calculated one from the Alexandria database"}, "values": {"sites": {"Rb1": {"Vzz_1e21_V_per_m2": 1.5, "asymmetry": 0.0, "isotope": "87Rb", "quadrupole_coupling_size_MHz": 4.84, "highest_NQR_line_MHz": 2.42}, "Rb2": {"Vzz_1e21_V_per_m2": -0.101, "asymmetry": 0.0, "isotope": "87Rb", "quadrupole_coupling_size_MHz": 0.325, "highest_NQR_line_MHz": 0.163}, "Hg": {"Vzz_1e21_V_per_m2": 1.29, "asymmetry": 0.0, "Vzz_axis": "along c (towards a neighbouring Rb)", "isotope": "201Hg", "quadrupole_coupling_size_MHz": 12.1, "highest_NQR_line_MHz": 6.05}, "Np": {"Vzz_1e21_V_per_m2": null}, "Br1": {"Vzz_1e21_V_per_m2": 10.9, "asymmetry": 0.37, "isotope": "79Br", "quadrupole_coupling_size_MHz": 81.1, "highest_NQR_line_MHz": 41.5}, "Br2": {"Vzz_1e21_V_per_m2": 11.5, "asymmetry": 0.28, "isotope": "79Br", "quadrupole_coupling_size_MHz": 86.1, "highest_NQR_line_MHz": 43.6}}}, "ground_state": {"method": "r²SCAN+U", "program": "dft", "energy_above_hull_meV_per_atom": 120, "magnetic_order": "ferromagnetic", "kind_of_order_is_decided_in_this_method": false}, "notes_on_the_results": {"notes": ["In 10²¹ V/m², Vzz comes out as −0.56 (asymmetry 0.00) at Np. That isn't given as a value, since the f shell may be partly filled, and this calculation can't be relied on for which of its orbitals are filled.", "The remaining notes are on the crystal's structure and ground state.", "The magnetic order is undecided, since the lowest states are too close to rank with confidence. The spins lie 8.4 Å or more apart and hardly couple, so they would be paramagnetic at all but the lowest temperatures.", "The electrons with a U may settle in several states, and this is the lowest that a search found in this cell."]}, "run_times": {"this_property": ["r²SCAN+U single point with electric field gradients (10 atoms, 128 k-points, spin-polarised): 4.7 min on 4 vCPUs (Intel Xeon)."]}}